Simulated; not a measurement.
{"formula": "SrLaMnWO6", "space_group": "I-4", "property": "band gap", "method": {"name": "HSE06, without phonons or spin–orbit coupling", "program": "dft", "known_error": "In our tests on 44 magnetic insulators of 3d metals, HSE06 missed the measured gap, mostly an edge of absorption, by 0.7 eV on average, and was usually too wide."}, "notes": ["Those differ slightly, which adds to the error of any difference between the runs, and can by itself fail a check.", "Whether the gap is direct is judged in the zone of the magnetic cell, which is twice as large as the crystal's primitive cell and folds its bands.", "Spin–orbit coupling, which is left out, may change this gap.", "An atomic sphere holds only a third to three quarters of a 4d or 5d ion's spin.", "The remaining notes are on the crystal's structure and ground state.", "The gap in r²SCAN+U may be too narrow, but a U on Mo or W can also open a gap in a crystal that is really a metal.", "The magnetic orders were compared without spin–orbit coupling, which is strong on W, and can change which is lowest.", "r²SCAN+U can choose the wrong magnetic order, or give one to a crystal that really has none."], "caution": "Some of these results are doubtful; see the notes after them.", "values": {"band_gap_eV": 1.4, "gap_type": "direct", "least_direct_gap_eV": 1.4, "band_gap_with_spin_orbit_eV": null, "sizes_of_the_largest_moments_within_atomic_spheres_μB": {"Mn": 4.14, "W": 0.39}}, "structure": {"cell": {"a": 5.733, "c": 8.002}, "sites": [["Sr", "2a", 0, 0, 0], ["La", "2b", 0, 0, 0.5], ["Mn", "2c", 0, 0.5, 0.25], ["W", "2d", 0, 0.5, 0.75], ["O", "4f", 0, 0.5, 0.5123], ["O", "8g", 0.1792, 0.1978, 0.7379]], "relaxed_in": "r²SCAN+U (U = 1.7 eV on Mn and 3 eV on W)", "starting_structure": "a calculated one from the Materials Project"}, "ground_state": {"method": "r²SCAN+U", "program": "dft", "energy_above_hull_meV_per_atom": 47, "band_gap_eV": 1.46, "band_gap_with_spin_orbit_eV": 1.45, "magnetic_order": "antiferromagnetic"}, "notes_on_the_results": {"notes": ["HSE06 can hold up moments and open a false gap in a compound of a 4d or 5d metal that is really a metal, as many ruthenates and molybdates are.", "HSE06 with spin–orbit coupling isn't set up here for magnets. The change that the coupling makes in r²SCAN+U would leave a gap of 1.38 eV, but what it does to this partly filled shell there needn't hold in HSE06.", "The remaining notes are on the crystal's structure and ground state.", "The lowest calculated mixture of competing phases rests on the fitted energy of W, with which that metal's compounds are usually off by 0.1 eV for each of its atoms, and seldom by over 0.3. Alloys and other metal-rich compounds of W are left out in r²SCAN+U, and one of them might lower the mixture."]}, "run_times": {"this_property": ["HSE06 single point with band energies (20 atoms, 32 k-points, bands at 1 k-point, spin-polarised): 81 s on 16 vCPUs (AMD EPYC).", "PBEsol+U single point, 2 runs (20 atoms, 18 k-points, spin-polarised): 15 to 18 s each on 4 vCPUs (AMD EPYC).", "PBEsol+U search for the lowest filling of the orbitals (20 atoms, 18 k-points, spin-polarised, light settings): 95 s on 4 vCPUs (AMD EPYC).", "HSE06 single point with band energies (20 atoms, 32 k-points, bands at 1 k-point, spin-polarised): 2.4 min on 16 vCPUs (AMD EPYC).", "Together these used 69 vCPU-minutes."]}}